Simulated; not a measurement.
{"formula": "HfTe2", "space_group": "P-3m1", "property": "Seebeck coefficient against doping and temperature", "of": {"carriers": "holes"}, "method": {"name": "Boltzmann equation at a constant relaxation time, on HSE06's bands with spin–orbit coupling, as our own script fitted them to its levels and r²SCAN's", "program": "The DFT code and BoltzTraP2 26.3.1", "known_error": "In our tests on five undoped semimetals at 300 K, it had the wrong sign in two, and missed the measured coefficients by 8 to 79 μV/K, while it gave another, Fe₂VAl, a false gap of about 1 eV. Our only test on a doped crystal whose bands overlap by over 0.1 eV in r²SCAN was Cu₃SbSe₄, which is really a semiconductor, and there it missed measured coefficients by up to 370 μV/K."}, "notes": ["BoltzTraP2 interpolated the bands from 747 k-points that symmetry leaves distinct, and misses further points near the edges by about 1 meV.", "Each mass is that of one parabolic band with as many holes and the same conductivity or Seebeck coefficient. Those are of the holes alone, and count the undoped crystal's own among them.", "The values without an axis are for grains of all orientations side by side.", "While one sign of carrier conducts, the coefficient depends on how the relaxation time changes with energy, and not on its length. The second set of values has scattering in proportion to the density of states, which in doped crystals missed measurements by more, nearly always falling short, and sometimes had the wrong sign. Among undoped semimetals it had the measured sign in CoSi, NbP, NbAs and TaAs, but on r²SCAN's bands not in Fe₂VAl.", "Doping only moves the Fermi level in the static crystal's bands, which is crude at 10²¹ per cm³. Phonon drag and polarons are left out, and whether the crystal can be so doped or so heated isn't calculated."], "caution": "Some of these results are doubtful; see the notes after them.", "structure": {"cell": {"a": 3.977, "c": 6.757}, "sites": [["Hf", "1a", 0, 0, 0], ["Te", "2d", "1/3", "2/3", 0.258]], "relaxed_in": "r²SCAN+rVV10", "starting_structure": "a calculated one from the Materials Project"}, "values": {"net_doping_per_cm3": [1e+18, 1e+19, 1e+20, 1e+21], "seebeck_coefficient_microvolt_per_K": {"300 K": [-22, -22, -16, 13], "600 K": [-36, -35, -24, 26], "900 K": [-41, -40, -29, 37]}, "seebeck_coefficient_with_scattering_by_density_of_states_microvolt_per_K": {"300 K": [26, 27, 38, 0], "600 K": [51, 51, 54, 0], "900 K": [50, 50, 50, 4]}, "seebeck_coefficient_by_axis_microvolt_per_K": {"a": {"300 K": [-23, -23, -17, 12], "600 K": [-39, -38, -27, 24], "900 K": [-46, -45, -34, 33]}, "c": {"300 K": [-14, -14, -9, 20], "600 K": [-2, -1, 9, 39], "900 K": [21, 22, 31, 54]}}, "conductivity_over_relaxation_time_1e18_per_ohm_m_s": {"300 K": [40, 40, 38, 68], "600 K": [44, 44, 42, 68], "900 K": [49, 49, 48, 68]}, "conductivity_over_relaxation_time_by_axis_1e18_per_ohm_m_s": {"a": {"300 K": [56, 55, 52, 88], "600 K": [60, 60, 57, 87], "900 K": [68, 67, 65, 87]}, "c": {"300 K": [10, 10, 9.7, 30], "600 K": [11, 11, 11, 30], "900 K": [12, 12, 13, 30]}}, "undoped_seebeck_coefficient_microvolt_per_K": {"300 K": -23, "600 K": -36, "900 K": -41}, "undoped_seebeck_coefficient_with_scattering_by_density_of_states_microvolt_per_K": {"300 K": 26, "600 K": 51, "900 K": 50}, "undoped_seebeck_coefficient_by_axis_microvolt_per_K": {"a": {"300 K": -23, "600 K": -39, "900 K": -46}, "c": {"300 K": -14, "600 K": -2, "900 K": 21}}, "undoped_conductivity_over_relaxation_time_1e18_per_ohm_m_s": {"300 K": 40, "600 K": 44, "900 K": 49}, "undoped_conductivity_over_relaxation_time_by_axis_1e18_per_ohm_m_s": {"a": {"300 K": 56, "600 K": 61, "900 K": 68}, "c": {"300 K": 10, "600 K": 11, "900 K": 12}}, "undoped_carriers_of_each_sign_per_cm3": {"300 K": 2e+20, "600 K": 2.4e+20, "900 K": 2.9e+20}, "fermi_level_below_the_valence_band_top_eV": {"300 K": [0.38, 0.39, 0.41, 0.78], "600 K": [0.4, 0.4, 0.43, 0.78], "900 K": [0.42, 0.43, 0.45, 0.77]}, "conductivity_mass_in_electron_masses": {"300 K": [0.23, 0.23, 0.24, 0.41], "600 K": [0.25, 0.25, 0.26, 0.41], "900 K": [0.28, 0.28, 0.29, 0.42]}, "seebeck_mass_in_electron_masses": {"300 K": [0.34, 0.34, 0.35, 0.43], "600 K": [0.35, 0.35, 0.36, 0.44], "900 K": [0.36, 0.36, 0.37, 0.44]}, "highest_power_factor_over_relaxation_time_1e10_W_per_m_K2_s": {"300 K": 1.3, "600 K": 4.6, "900 K": 9.0}, "doping_at_that_power_factor_per_cm3": {"300 K": 6e+20, "600 K": 9e+20, "900 K": 1e+21}, "seebeck_coefficient_at_that_power_factor_microvolt_per_K": {"300 K": 17, "600 K": 27, "900 K": 37}, "overlap_of_these_bands_eV": 0.48}, "ground_state": {"method": "r²SCAN+rVV10", "program": "dft", "energy_above_hull_meV_per_atom": 0, "magnetic_order": "none"}, "notes_on_the_results": {"notes": ["The bands are r²SCAN's, corrected by a fit to HSE06's own levels at 57 k-points. Near the edges the fit misses a point that is left out of it by about 2 meV, on average.", "The bands have an overlap of 0.48 eV, against an overlap of 0.56 eV in r²SCAN with spin–orbit coupling. A narrow gap or an overlap can change much with the method, and these results with it.", "Within 0.3 eV of their top, the valence bands have maxima at Γ (one valley) and at Γ (one valley, 0.25 eV lower).", "If the real crystal has a gap, even HSE06 may leave it too narrow or closed, since the structure was relaxed without one, which can move the bonds that set it.", "The undoped crystal's own electrons and holes change the coefficient by 10 μV/K or more up to 10²⁰ per cm³ at 300 K, up to 10²⁰ at 600 K and up to 10²⁰ at 900 K, and the second set's often at heavier doping and lower temperature too. Those values, of which some even have their sign reversed, hang on the overlap, and on giving electrons and holes the same relaxation time.", "The undoped values hang on the overlap, and the coefficient above all on the assumption that electrons and holes have the same relaxation time. At 300, 600 and 900 K the two sets disagree even in its sign, so the bands alone don't settle it.", "The highest power factor is sought among the dopings of 10¹⁷ to 10²¹ per cm³ that give the coefficient the carriers' own sign, and leave the Fermi level within 0.5 eV of the overlap. At 900 K it is still rising at one of those limits. At 300, 600 and 900 K its coefficient is under 100 μV/K in size, so the carriers' own conduction of heat would leave a poor thermoelectric.", "The remaining notes are on the crystal's structure and ground state.", "Spin–orbit coupling takes the ground state's density of states at the Fermi level from 0.12 to 0.21 per eV per atom."]}, "run_times": {"this_property": ["r²SCAN single point, 2 runs (3 atoms): 2 s (144 k-points) and 14 s (2,890 k-points) on 4 vCPUs (AMD EPYC).", "r²SCAN single point with band energies, 2 runs (3 atoms, 576 k-points): 9 s (bands at 21 k-points) and 11 s (bands at 320 k-points) on 4 vCPUs.", "r²SCAN single point with band energies (3 atoms, 576 k-points, bands at 943 k-points): 11 s on 16 vCPUs (AMD EPYC).", "r²SCAN+SOC single point with band energies, 7 runs (3 atoms, 648 k-points): from 21 s (bands at 54 k-points) to 30 s (bands at 139 k-points) on 16 vCPUs, summing to 2.8 min.", "r²SCAN+SOC single point with band energies, 4 runs (3 atoms, 648 k-points): from 46 s (bands at 4 k-points) to 72 s (bands at 31 k-points) on 4 vCPUs, summing to 3.8 min.", "Gaussian-process model of a hybrid's correction to the bands, 3 runs: 1 to 2 s each on 4 vCPUs (Intel Xeon), summing to 5 s.", "HSE06+SOC single point with band energies, 2 runs (3 atoms, 75 k-points, light settings): 3.2 min (bands at 20 k-points) and 5.4 min (bands at 25 k-points) on 16 vCPUs.", "BoltzTraP2, band interpolation and Boltzmann transport (3 atoms, 6 bands, 747 irreducible k-points): 36 s on 4 vCPUs (Intel Xeon).", "BoltzTraP2, band interpolation and search for valleys (3 atoms, 6 bands, 747 irreducible k-points): 33 s on 4 vCPUs (Intel Xeon).", "Together these used 3.5 vCPU-hours."]}}